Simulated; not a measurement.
{"formula": "TlBaNpS4", "space_group": "I4mm", "property": "electric field gradients and quadrupole couplings", "method": {"name": "r²SCAN+rVV10", "program": "dft", "known_error": "In our tests on 74 crystals, none a known magnet or with a U, 83 quadrupole couplings lay typically 10% from the measured ones, but small ones can be far off, and in four salts with nearly degenerate d orbitals Fe's Mössbauer splittings were mostly 1.6 to 3 times too large."}, "notes": ["The gradients are for atoms at rest. Vzz is the tensor's principal value of largest size. A coupling is the size of eQVzz/h, for the isotope's tabulated quadrupole moment Q (Stone, IAEA, INDC(NDS)-0833, 2021). A site's number counts its element's sites in the structure's order.", "Spin–orbit coupling is left out, which can move the gradients at and beside Tl and Np. In our tests it moved some heavy elements' by next to nothing, and Bi's in Bi₂Se₃ by over half.", "We haven't compared a gradient at Tl with measurement, so the known error doesn't cover it.", "The remaining notes are on the crystal's structure and ground state.", "A partly filled 5f shell has several states in r²SCAN, and a calculation can end in one that is up to 0.1 eV per atom above the lowest, with another gap and another ranking of the magnetic orders.", "The ground state's moments on neptunium are the spins alone, without the orbital moments that spin–orbit coupling brings. The real moments on neptunium, and their order, may be quite different, or they may vanish.", "r²SCAN puts the filled 5f levels of neptunium too high and the empty ones too low, so the real gap may be much wider than r²SCAN's.", "The ground state's two gaps alone don't show whether spin–orbit coupling has inverted the bands.", "With spin–orbit coupling a gap in r²SCAN+rVV10 is usually too narrow, unless the bands are inverted, so it needn't be nearer the real one than the gap without.", "r²SCAN+rVV10 can choose the wrong magnetic order, or give one to a crystal that really has none."], "caution": "The crystal's structure or ground state is in some doubt; see the notes after the results.", "structure": {"cell": {"a": 5.187, "c": 15.464}, "sites": [["Tl", "2a", 0, 0, 0], ["Ba", "2a", 0, 0, 0.2785], ["Np", "2a", 0, 0, 0.639], ["S", "2a", 0, 0, 0.4782], ["S", "2a", 0, 0, 0.8037], ["S", "4b", 0, 0.5, 0.1473]], "relaxed_in": "r²SCAN+rVV10", "starting_structure": "a calculated one from the Alexandria database"}, "values": {"sites": {"Tl": {"Vzz_1e21_V_per_m2": -9.4, "asymmetry": 0.01}, "Ba": {"Vzz_1e21_V_per_m2": -5.44, "asymmetry": 0.02, "isotope": "137Ba", "quadrupole_coupling_size_MHz": 31.1, "highest_NQR_line_MHz": 15.5}, "Np": {"Vzz_1e21_V_per_m2": null}, "S1": {"Vzz_1e21_V_per_m2": -1.38, "asymmetry": 0.03, "Vzz_axis": "at 22° to its shortest bond (to Np)", "isotope": "33S", "quadrupole_coupling_size_MHz": 2.32, "highest_NQR_line_MHz": 1.16}, "S2": {"Vzz_1e21_V_per_m2": 2.06, "asymmetry": 0.08, "Vzz_axis": "towards a neighbouring Np", "isotope": "33S", "quadrupole_coupling_size_MHz": 3.46, "highest_NQR_line_MHz": 1.73}, "S3": {"Vzz_1e21_V_per_m2": 2.07, "asymmetry": 0.05, "isotope": "33S", "quadrupole_coupling_size_MHz": 3.47, "highest_NQR_line_MHz": 1.74}}}, "ground_state": {"method": "r²SCAN+rVV10", "program": "dft", "energy_above_hull_meV_per_atom": 151, "magnetic_order": "antiferromagnetic", "kind_of_order_is_decided_in_this_method": false}, "notes_on_the_results": {"notes": ["In 10²¹ V/m², Vzz comes out as +6.32 (asymmetry 0.46) at Np. That isn't given as a value, since the f shell may be partly filled, and this calculation can't be relied on for which of its orbitals are filled.", "By Löwdin's projections, S1's p orbital along the axis of Vzz holds 1.47 electrons, and the two across it 1.53 each on average; S2's p orbital along the axis of Vzz holds 1.41 electrons, and the two across it 1.58 each on average; S3's p orbital along the axis of Vzz holds 1.52 electrons, and the two across it 1.51 each on average. These counts move charge from anions to cations, so they compare only between sites with like neighbours, and to about 0.03 electron. In our tests an imbalance of under 0.2 electron followed the gradient poorly.", "The gradients are those of the magnetic state, whose order, uneven filling of the orbitals or slight distortion can give a site a gradient or an asymmetry that the structure's symmetry forbids. Where it makes a site's atoms differ, the largest is given. Vzz runs from −1.75 to +2.07 at S3. An NQR line leaves out the hyperfine field of that order, which would split it.", "The remaining notes are on the crystal's structure and ground state.", "The magnetic order is undecided, since the states that were compared may fill their orbitals differently.", "In its magnetic order, a distortion strains the crystal by up to 0.5% and shifts atoms by up to 0.03 Å, which is averaged out in the structure that is given."]}, "run_times": {"this_property": ["r²SCAN+rVV10 single point with electric field gradients (14 atoms, 108 k-points, spin-polarised): 1.8 min on 16 vCPUs (Intel Xeon).", "r²SCAN+rVV10 single point (14 atoms, 108 k-points, spin-polarised): 2.1 min on 16 vCPUs (Intel Xeon).", "Together these used 63 vCPU-minutes."]}}